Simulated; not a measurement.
{"molecule": "SnMe3(tBu)", "what": "The cross section and rate for the ionisation of (tert-butyl)trimethyltin by electrons, with its polarisability, in the gas", "formula": "C7H18Sn", "ligands": {"Me": "methyl", "tBu": "tert-butyl"}, "about": "Each species is calculated as one molecule in vacuum, in its lowest form found. Molecules are chosen to fill series, and some have never been made.", "series": ["The ions of MMe3(tBu), in the gas", "The ions of Sn(tBu)X3, in the gas", "The ions of SnMe3X, in the gas", "The ions of SnMeₙ(tBu), in the gas"], "method": {"structure": "The lowest form found of the neutral, a singlet, from starts that the learned potential OrbMol-v2 proposed. It was relaxed in ωB97X-D3(BJ), in PySCF.", "cross_section": "The binary-encounter-Bethe (BEB) model of Kim and Rudd (Phys. Rev. A 50, 3954), a formula with no fitted constant, on the binding and kinetic energies of Hartree–Fock orbitals from PySCF 2.15.1. Those are in def2-TZVP. The level with the largest share (96%) of the orbital that ωB97X-D3(BJ)'s ion lacks is moved to ωB97M-V's vertical ionisation energy, as is any that lies above that, and the others keep Hartree–Fock's energies, which are often too deep. The rates depend strongly on those levels, so they're rougher than the peak. It's the total over all the ions that a collision gives, but leaves out excitation followed by autoionisation. Orbitals of like energies are listed together. Atoms beyond Ne have that basis uncontracted, and SBKJC core potentials, after Huo and Kim (Chem. Phys. Lett. 319, 576). Ionisation from those cores is left out.", "on_G₀W₀'s_levels": "The same sum, on ωB97X-D3(BJ)'s orbitals in that basis, with their binding energies from PySCF's G₀W₀ (density-fitted, by analytic continuation), and with no level moved. Each estimates a band of the photoelectron spectrum, without spin–orbit coupling, though beyond about 20 eV a real band often breaks up into satellites. Levels that DFT puts deeper than 40 eV only keep DFT's energies, and are marked so. A level's make-up is Löwdin's, in the free atoms' orbitals.", "dipole_and_polarisability": "ωB97M-V without its VV10 term, in PySCF, with all electrons in x2c-TZVPPall and diffuse functions. The polarisability is the electronic part alone, from the dipole in small static fields."}, "checks_against_measurements": ["On 13 measured peak cross sections of main-group molecules (etchants, CO2 and halides of Si, Ga, Ge and Sn), BEB on Hartree–Fock's levels is off by a mean of 1.54 Å² (20.6%), and it misses the limits that were set beforehand (20% in values, 50% in their differences, and 85% of those with the right sign). Its mean signed error is -9.8%, and its largest is 3.71 Å². Its differences between related molecules are 38% off, and 10 of the 11 that are clearly not zero have the right sign. On those 13, BEB on G₀W₀'s levels is off by 22.7%, and misses the limits too. On 7 more (alcohols, oxides of nitrogen and C2H2), which are too few to judge, the two are off by 12.5% and 20.6%, or 16.1% and 19.5% with a rough value for SiMe4.", "The rates, and the cross sections away from the peak, aren't checked.", "On 240 measured photoelectron bands up to 20 eV, of 50 small closed-shell molecules with no metal (matched in order), G₀W₀ is off by a mean of 0.24 eV (1.6%) and at most 1.0 eV, which passes the limit of 3% that was set beforehand. On 58 measured first bands of closed shells, many with heavy atoms, G₀W₀ is off by a mean of 0.15 eV (1.3%) and at most 0.5 eV, which passes the limit of 3% that was set beforehand. Radicals' aren't checked.", "On 16 measured polarisabilities (of hydrides, halides, three metallocenes and OsO4), ωB97M-V is off by a mean of 0.31 Å³ (3.6%), which passes the limit of 6% that was set beforehand, as do its trends. It had no case like this one, so this counts as unchecked."], "vertical_ionisation_energy_eV": {"ωB97M-V": 8.51, "PBE0-D3(BJ)": 8.3, "r²SCAN-D4": 8.15, "B2GP-PLYP-D3(BJ)": 8.47}, "Hartree–Fock_orbitals_[binding_eV,kinetic_eV,electrons]": [[9.4, 28.9, 2, "moved to the ionisation energy"], [10.6, 26.0, 4], [12.6, 34.0, 4], [13.9, 28.4, 2], [14.5, 26.3, 10], [14.7, 24.3, 2], [15.0, 24.2, 4], [15.3, 21.0, 2], [16.1, 25.5, 4], [17.3, 21.4, 2], [20.1, 33.0, 2], [25.0, 33.6, 8], [25.4, 29.8, 2], [29.2, 33.9, 2], [305.1, 435.9, 14]], "BEB_cross_section_Å²": {"10 eV": 0.314, "12 eV": 1.1, "15 eV": 2.96, "20 eV": 8.49, "30 eV": 16.3, "50 eV": 22.5, "70 eV": 23.6, "100 eV": 22.7, "200 eV": 17.7, "500 eV": 10.2, "1000 eV": 6.12}, "its_peak": {"eV": 70, "Å²": 23.6}, "BEB_rate_coefficient_for_Maxwellian_electrons_m³_per_s": {"kT = 2 eV": {"value": 6.2e-16, "with_the_methods'_highest_and_lowest_ionisation_energies": [6.2e-16, 7.2e-16]}, "kT = 3 eV": {"value": 4.8e-15, "with_the_methods'_highest_and_lowest_ionisation_energies": [4.8e-15, 5.1e-15]}, "kT = 5 eV": {"value": 3.1e-14, "with_the_methods'_highest_and_lowest_ionisation_energies": [3.1e-14, 3.2e-14]}, "kT = 10 eV": {"value": 1.6e-13, "with_the_methods'_highest_and_lowest_ionisation_energies": [1.6e-13, 1.7e-13]}}, "on_G₀W₀'s_levels": {"G₀W₀_levels_[binding_eV,kinetic_eV,electrons,make-up]": [[8.9, 29.7, 2, "61% C 2p"], [10.0, 26.9, 4, "73% C 2p"], [11.7, 34.6, 4, "74% C 2p, 23% H 1s"], [13.0, 29.1, 2, "57% C 2p, 42% H 1s"], [13.6, 26.8, 10, "60% C 2p, 38% H 1s"], [13.8, 25.2, 2, "58% C 2p, 34% H 1s"], [14.1, 24.4, 4, "59% C 2p, 36% H 1s"], [14.3, 21.2, 2, "59% C 2p, 21% H 1s"], [15.0, 26.0, 4, "67% C 2p, 28% H 1s"], [15.9, 22.3, 2, "65% C 2p"], [18.0, 33.1, 2, "40% C 2p, 28% C 2s"], [21.7, 33.9, 4, "52% C 2s, 40% H 1s"], [22.2, 30.0, 2, "50% C 2s, 36% H 1s"], [22.2, 35.0, 4, "48% C 2s, 34% H 1s"], [25.1, 34.5, 2, "64% C 2s"], [279.2, 435.5, 14, "99% C 1s", "DFT's"]], "BEB_cross_section_Å²": {"10 eV": 0.21, "12 eV": 1.22, "15 eV": 3.91, "20 eV": 10.3, "30 eV": 18.9, "50 eV": 25.3, "70 eV": 26.3, "100 eV": 25.1, "200 eV": 19.3, "500 eV": 11.1, "1000 eV": 6.64}, "its_peak": {"eV": 68, "Å²": 26.3}, "BEB_rate_coefficient_for_Maxwellian_electrons_m³_per_s": {"kT = 2 eV": 7.1e-16, "kT = 3 eV": 5.7e-15, "kT = 5 eV": 3.7e-14, "kT = 10 eV": 1.9e-13}, "agreement": "Its first level, at 8.87 eV, is 4% above ωB97M-V's vertical ionisation energy without its spin–orbit shift. Its peak is 11% above that on Hartree–Fock's levels, and its rate at kT = 3 eV is 19% above theirs."}, "in_ωB97M-V": {"dipole_moment_D": 0.03, "mean_polarisability_Å³": 19.3}, "atoms_in_ωB97X-D3(BJ)_Å": "Sn 0.000 0.000 0.000; C 0.739 -1.343 -1.489; H -0.008 -1.492 -2.284; H 1.656 -0.945 -1.949; H 0.973 -2.323 -1.048; C -0.593 1.836 -0.920; H 0.240 2.267 -1.496; H -0.903 2.569 -0.161; H -1.436 1.672 -1.608; C 1.529 0.383 1.443; H 1.144 1.008 2.263; H 2.377 0.909 0.979; H 1.903 -0.559 1.874; C -1.233 -2.124 1.757; C -1.700 -0.888 0.980; C -2.309 0.139 1.941; C -2.728 -1.291 -0.082; H -0.489 -1.864 2.529; H -0.775 -2.876 1.091; H -2.084 -2.612 2.269; H -3.183 -0.287 2.470; H -1.585 0.459 2.709; H -2.654 1.041 1.409; H -3.072 -0.422 -0.668; H -2.316 -2.030 -0.789; H -3.621 -1.745 0.388", "run_times": ["ωB97X-D3(BJ) relaxations of a neutral species, with its vibrations, and its single points in four functionals and with spin–orbit coupling, and its ions at that structure, its Hartree–Fock orbitals and its dipole in small fields, in PySCF (26 atoms): 1,240 s on 8 vCPUs (AMD EPYC).", "ωB97X-D3(BJ) single points of a neutral and its cation, with the neutral's Hartree–Fock orbitals and G0W0 levels, in PySCF (26 atoms): 235 s on 8 vCPUs (AMD EPYC)."]}